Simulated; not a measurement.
{"series": "the O vacancy in a stack of amorphous HfO₂ on monolayer WS₂, by its depth at interface 2, monolayer WS₂ over amorphous HfO₂", "what_changes": "its depth, and with it the local bonds and strain, and the potential of any built-in field, which in a glass is an accident of this small cell", "about": "These values are gathered from the members' own records, and the series may have further members that aren't given here. A pair of members is compared in the methods that have both. The methods disagree on it if two put it in opposite orders, each by more than any stated margin, and it's otherwise too close to tell if one is within that margin. Signs are counted likewise. A percentage is null where the mean size is within the margin. Agreement between methods doesn't show that they're right.", "quantities": [{"quantity": "the level +2/+1, in eV over the valence edge of monolayer WS₂", "methods_and_checks": ["Plane-wave PAW DFT, with waves that fade out about a cutoff of 510 eV and end at 561, the one k-point (¼, ¼, ¼) and 0.01 eV of Gaussian smearing. The meta-GGA r²SCAN and the screened hybrid HSE06 each relaxed all the atoms, at a fixed lattice. In this stack r²SCAN has rVV10 and HSE06 has D3(BJ), and the others have no dispersion. In the model that corrects for periodic images, the sheet has its bulk crystal's permittivities over one layer's spacing, and a further 0.6 Å of vacuum, with smoothed edges, parts it from the insulator on each side. That width was fitted to the far atoms' potentials in 58 charged states of such stacks with glasses, and in five with h-BN. Each cell is a periodic stack of 200 to 350 atoms or so, and a charge's images are corrected for in a model of layered dielectrics. Each charge has the lowest form that a search found near that site with the charge kept at the defect. Where a level lies outside the stack's gap, one of its charges is only metastable, and may lie several eV over a form that gives its carrier to the bands. A layer's band edges are calculated apart, in the same functional on a k-mesh, and lined up by the potential at its inner atoms. They are the bulk material's, and lack a thin layer's confinement, though a monolayer's are those of the lone sheet. A crystal's have r²SCAN's shift from spin–orbit coupling, which nothing else has, and a glass's lie in the tails of its bands. Against 10 measured levels of dangling bonds at Si and SiC under SiO₂, HSE06 was 0.58 eV off on average (28% of the gap). That failed our check, as it did no better between like cases than predicting no change. On Si its +1/0 levels were on average 0.31 eV too low (28%), and its 0/−1 levels 0.13 eV too high (12%). On SiC those of a C adatom over a second-layer C, which may not be the measured centre, were 2.01 eV too high (62%). Against 46 measured levels of main-group defects in bulk crystals, placed in the middle of such stacks' channels, HSE06 gave a value for 43, and was 0.13 eV off on average (7% of the gap). That missed our marks, but beat predicting no change between like cases. Against 24 measured levels of transition metals placed likewise, HSE06 was 0.18 eV off on average (13% of the gap). That passed our check. Against 9 measured levels in insulators, which are less surely assigned, HSE06 gave a value for 7, and was 0.54 eV off on average (8% of the insulator's calculated gap), mostly too low. That missed our marks, but beat predicting no change between like cases. Against 36 measured valence offsets at insulators, HSE06 was 0.73 eV off on average (36% of their size), mostly too low. That missed our marks, but beat predicting no change between like cases. HSE06's isotropic hyperfine couplings were a median of 22% from 9 measured ones. That missed our marks, but beat predicting no change between like cases. No vacancy was annealed. An ionic glass can close up around an ionised one, so charge +2 may reach lower forms, which would raise its levels. In two bulk cells of amorphous IGZO, anneals gained 0.5 to 0.9 eV, though much of that may have been the glass's own ageing."], "members": [{"member": "6.1 Å into the amorphous HfO₂ from interface 2, monolayer WS₂ over amorphous HfO₂ (at O188, which was bonded to three Hf)", "note": "In HSE06 these two charges are never the lowest together. In r²SCAN charge +2 lies 0.23 eV lower, by its relaxation alone, once the defect has moved to a site nearby, which isn't counted here. A cell of twice the area moves HSE06's energy of charge +2 by -0.23 eV, so the values aren't converged to better than that.", "HSE06": 3.21, "HISS": 3.37, "TASK": 3.35, "r²SCAN": 2.92}, {"member": "5.1 Å into the amorphous HfO₂ from interface 2, monolayer WS₂ over amorphous HfO₂ (at O164, which was bonded to three Hf)", "note": "In HSE06 these two charges are never the lowest together. In HSE06's charge +2 every held start rebonded, so that the defect left the site at which it was made, or spread into the glass. A level to a charge that stayed includes that rearrangement, which needn't be undone when the carrier returns. A cell of twice the area moves HSE06's energy of charge +2 by -0.16 eV, so the values aren't converged to better than that.", "HSE06": 5.2, "HISS": 5.49, "TASK": 5.47, "r²SCAN": 4.73}, {"member": "4.3 Å into the amorphous HfO₂ from interface 2, monolayer WS₂ over amorphous HfO₂ (at O184, which was bonded to four Hf)", "note": "In HSE06 these two charges are never the lowest together. In HSE06 these atoms have left their sites in the clean stack, by up to 2.2 Å: in charge +2, O109 and O147. The energies and levels of such a charge include that rearrangement. In HSE06's charge +2 the stack has rebonded well beyond the defect, and an atom over 5 Å away has moved by over 1 Å. Its energy and levels include that rearrangement. In HSE06's charge +2 the atoms that have moved or rebonded reach nearly or right across the cell, so that form may need its own periodic images. A cell of twice the area gave no check of it.", "HSE06": 3.31, "HISS": 3.58, "TASK": 3.68, "r²SCAN": 3.02}, {"member": "3.0 Å into the amorphous HfO₂ from interface 2, monolayer WS₂ over amorphous HfO₂ (at O135, which was bonded to four Hf)", "note": "In r²SCAN charge +2 lies 0.65 eV lower, by its relaxation alone, once the defect has moved to a site nearby, which isn't counted here.", "HSE06": 2.24, "HISS": 2.37, "TASK": 2.32, "r²SCAN": 1.86}], "agreement": {"margin": 0.05, "HISS against HSE06": {"on_each_member's_sign": {"agree": 4, "disagree": 0}, "on_each_pair's_order": {"agree": 6, "disagree": 0}, "mean_difference": 0.213, "mean_absolute_difference_as_percent_of_the_mean_size": 6.1, "mean_absolute_difference_in_changes_between_members_as_percent_of_their_mean_size": 6.6}, "TASK against HSE06": {"on_each_member's_sign": {"agree": 4, "disagree": 0}, "on_each_pair's_order": {"agree": 6, "disagree": 0}, "mean_difference": 0.215, "mean_absolute_difference_as_percent_of_the_mean_size": 6.2, "mean_absolute_difference_in_changes_between_members_as_percent_of_their_mean_size": 11.1}, "r²SCAN against HSE06": {"on_each_member's_sign": {"agree": 4, "disagree": 0}, "on_each_pair's_order": {"agree": 6, "disagree": 0}, "mean_difference": -0.357, "mean_absolute_difference_as_percent_of_the_mean_size": 10.2, "mean_absolute_difference_in_changes_between_members_as_percent_of_their_mean_size": 7.0}}}, {"quantity": "the level +2/0, in eV over the valence edge of monolayer WS₂", "methods_and_checks": ["Plane-wave PAW DFT, with waves that fade out about a cutoff of 510 eV and end at 561, the one k-point (¼, ¼, ¼) and 0.01 eV of Gaussian smearing. The meta-GGA r²SCAN and the screened hybrid HSE06 each relaxed all the atoms, at a fixed lattice. In this stack r²SCAN has rVV10 and HSE06 has D3(BJ), and the others have no dispersion. In the model that corrects for periodic images, the sheet has its bulk crystal's permittivities over one layer's spacing, and a further 0.6 Å of vacuum, with smoothed edges, parts it from the insulator on each side. That width was fitted to the far atoms' potentials in 58 charged states of such stacks with glasses, and in five with h-BN. Each cell is a periodic stack of 200 to 350 atoms or so, and a charge's images are corrected for in a model of layered dielectrics. Each charge has the lowest form that a search found near that site with the charge kept at the defect. Where a level lies outside the stack's gap, one of its charges is only metastable, and may lie several eV over a form that gives its carrier to the bands. A layer's band edges are calculated apart, in the same functional on a k-mesh, and lined up by the potential at its inner atoms. They are the bulk material's, and lack a thin layer's confinement, though a monolayer's are those of the lone sheet. A crystal's have r²SCAN's shift from spin–orbit coupling, which nothing else has, and a glass's lie in the tails of its bands. Against 10 measured levels of dangling bonds at Si and SiC under SiO₂, HSE06 was 0.58 eV off on average (28% of the gap). That failed our check, as it did no better between like cases than predicting no change. On Si its +1/0 levels were on average 0.31 eV too low (28%), and its 0/−1 levels 0.13 eV too high (12%). On SiC those of a C adatom over a second-layer C, which may not be the measured centre, were 2.01 eV too high (62%). Against 46 measured levels of main-group defects in bulk crystals, placed in the middle of such stacks' channels, HSE06 gave a value for 43, and was 0.13 eV off on average (7% of the gap). That missed our marks, but beat predicting no change between like cases. Against 24 measured levels of transition metals placed likewise, HSE06 was 0.18 eV off on average (13% of the gap). That passed our check. Against 9 measured levels in insulators, which are less surely assigned, HSE06 gave a value for 7, and was 0.54 eV off on average (8% of the insulator's calculated gap), mostly too low. That missed our marks, but beat predicting no change between like cases. Against 36 measured valence offsets at insulators, HSE06 was 0.73 eV off on average (36% of their size), mostly too low. That missed our marks, but beat predicting no change between like cases. HSE06's isotropic hyperfine couplings were a median of 22% from 9 measured ones. That missed our marks, but beat predicting no change between like cases. No vacancy was annealed. An ionic glass can close up around an ionised one, so charge +2 may reach lower forms, which would raise its levels. In two bulk cells of amorphous IGZO, anneals gained 0.5 to 0.9 eV, though much of that may have been the glass's own ageing."], "members": [{"member": "6.1 Å into the amorphous HfO₂ from interface 2, monolayer WS₂ over amorphous HfO₂ (at O188, which was bonded to three Hf)", "note": "In r²SCAN charge +2 lies 0.23 eV lower, by its relaxation alone, once the defect has moved to a site nearby, which isn't counted here. A cell of twice the area moves HSE06's energy of charge +2 by -0.23 eV, so the values aren't converged to better than that.", "HSE06": 2.92, "HISS": 3.12, "TASK": 3.04, "r²SCAN": 2.65}, {"member": "5.1 Å into the amorphous HfO₂ from interface 2, monolayer WS₂ over amorphous HfO₂ (at O164, which was bonded to three Hf)", "note": "In HSE06's charge +2 every held start rebonded, so that the defect left the site at which it was made, or spread into the glass. A level to a charge that stayed includes that rearrangement, which needn't be undone when the carrier returns. A cell of twice the area moves HSE06's energy of charge +2 by -0.16 eV, so the values aren't converged to better than that.", "HSE06": 3.77, "HISS": 4.0, "TASK": 3.95, "r²SCAN": 3.4}, {"member": "4.3 Å into the amorphous HfO₂ from interface 2, monolayer WS₂ over amorphous HfO₂ (at O184, which was bonded to four Hf)", "note": "In HSE06 these atoms have left their sites in the clean stack, by up to 2.2 Å: in charge +2, O109 and O147. The energies and levels of such a charge include that rearrangement. In HSE06's charge +2 the stack has rebonded well beyond the defect, and an atom over 5 Å away has moved by over 1 Å. Its energy and levels include that rearrangement. In HSE06's charge +2 the atoms that have moved or rebonded reach nearly or right across the cell, so that form may need its own periodic images. A cell of twice the area gave no check of it.", "HSE06": 2.94, "HISS": 3.19, "TASK": 3.16, "r²SCAN": 2.65}, {"member": "1.6 Å into the amorphous HfO₂ from interface 2, monolayer WS₂ over amorphous HfO₂ (at O149, which was bonded to three Hf)", "note": "In HSE06's charge +2 every held start rebonded, so that the defect left the site at which it was made, or spread into the glass. A level to a charge that stayed includes that rearrangement, which needn't be undone when the carrier returns. A cell of twice the area moves HSE06's energy of charge +2 by -0.22 eV, so the values aren't converged to better than that.", "HSE06": 3.22, "HISS": 3.39}], "agreement": {"margin": 0.05, "HISS against HSE06": {"on_each_member's_sign": {"agree": 4, "disagree": 0}, "on_each_pair's_order": {"agree": 5, "disagree": 0, "too_close_to_tell": 1}, "mean_difference": 0.213, "mean_absolute_difference_as_percent_of_the_mean_size": 6.6, "mean_absolute_difference_in_changes_between_members_as_percent_of_their_mean_size": 9.5}, "TASK against HSE06": {"on_each_member's_sign": {"agree": 3, "disagree": 0}, "on_each_pair's_order": {"agree": 2, "disagree": 0, "too_close_to_tell": 1}, "mean_difference": 0.173, "mean_absolute_difference_as_percent_of_the_mean_size": 5.4, "mean_absolute_difference_in_changes_between_members_as_percent_of_their_mean_size": 11.8}, "r²SCAN against HSE06": {"on_each_member's_sign": {"agree": 3, "disagree": 0}, "on_each_pair's_order": {"agree": 2, "disagree": 0, "too_close_to_tell": 1}, "mean_difference": -0.31, "mean_absolute_difference_as_percent_of_the_mean_size": 9.7, "mean_absolute_difference_in_changes_between_members_as_percent_of_their_mean_size": 11.8}}}, {"quantity": "the level +1/0, in eV over the valence edge of monolayer WS₂", "methods_and_checks": ["Plane-wave PAW DFT, with waves that fade out about a cutoff of 510 eV and end at 561, the one k-point (¼, ¼, ¼) and 0.01 eV of Gaussian smearing. The meta-GGA r²SCAN and the screened hybrid HSE06 each relaxed all the atoms, at a fixed lattice. In this stack r²SCAN has rVV10 and HSE06 has D3(BJ), and the others have no dispersion. In the model that corrects for periodic images, the sheet has its bulk crystal's permittivities over one layer's spacing, and a further 0.6 Å of vacuum, with smoothed edges, parts it from the insulator on each side. That width was fitted to the far atoms' potentials in 58 charged states of such stacks with glasses, and in five with h-BN. Each cell is a periodic stack of 200 to 350 atoms or so, and a charge's images are corrected for in a model of layered dielectrics. Each charge has the lowest form that a search found near that site with the charge kept at the defect. Where a level lies outside the stack's gap, one of its charges is only metastable, and may lie several eV over a form that gives its carrier to the bands. A layer's band edges are calculated apart, in the same functional on a k-mesh, and lined up by the potential at its inner atoms. They are the bulk material's, and lack a thin layer's confinement, though a monolayer's are those of the lone sheet. A crystal's have r²SCAN's shift from spin–orbit coupling, which nothing else has, and a glass's lie in the tails of its bands. Against 10 measured levels of dangling bonds at Si and SiC under SiO₂, HSE06 was 0.58 eV off on average (28% of the gap). That failed our check, as it did no better between like cases than predicting no change. On Si its +1/0 levels were on average 0.31 eV too low (28%), and its 0/−1 levels 0.13 eV too high (12%). On SiC those of a C adatom over a second-layer C, which may not be the measured centre, were 2.01 eV too high (62%). Against 46 measured levels of main-group defects in bulk crystals, placed in the middle of such stacks' channels, HSE06 gave a value for 43, and was 0.13 eV off on average (7% of the gap). That missed our marks, but beat predicting no change between like cases. Against 24 measured levels of transition metals placed likewise, HSE06 was 0.18 eV off on average (13% of the gap). That passed our check. Against 9 measured levels in insulators, which are less surely assigned, HSE06 gave a value for 7, and was 0.54 eV off on average (8% of the insulator's calculated gap), mostly too low. That missed our marks, but beat predicting no change between like cases. Against 36 measured valence offsets at insulators, HSE06 was 0.73 eV off on average (36% of their size), mostly too low. That missed our marks, but beat predicting no change between like cases. HSE06's isotropic hyperfine couplings were a median of 22% from 9 measured ones. That missed our marks, but beat predicting no change between like cases. No vacancy was annealed. An ionic glass can close up around an ionised one, so charge +2 may reach lower forms, which would raise its levels. In two bulk cells of amorphous IGZO, anneals gained 0.5 to 0.9 eV, though much of that may have been the glass's own ageing."], "members": [{"member": "6.1 Å into the amorphous HfO₂ from interface 2, monolayer WS₂ over amorphous HfO₂ (at O188, which was bonded to three Hf)", "note": "In HSE06 these two charges are never the lowest together. In r²SCAN charge +2 lies 0.23 eV lower, by its relaxation alone, once the defect has moved to a site nearby, which isn't counted here. A cell of twice the area moves HSE06's energy of charge +2 by -0.23 eV, so the values aren't converged to better than that.", "HSE06": 2.63, "HISS": 2.86, "TASK": 2.73, "r²SCAN": 2.38}, {"member": "5.1 Å into the amorphous HfO₂ from interface 2, monolayer WS₂ over amorphous HfO₂ (at O164, which was bonded to three Hf)", "note": "In HSE06 these two charges are never the lowest together. In HSE06's charge +2 every held start rebonded, so that the defect left the site at which it was made, or spread into the glass. A level to a charge that stayed includes that rearrangement, which needn't be undone when the carrier returns. A cell of twice the area moves HSE06's energy of charge +2 by -0.16 eV, so the values aren't converged to better than that.", "HSE06": 2.35, "HISS": 2.51, "TASK": 2.43, "r²SCAN": 2.08}, {"member": "4.3 Å into the amorphous HfO₂ from interface 2, monolayer WS₂ over amorphous HfO₂ (at O184, which was bonded to four Hf)", "note": "In HSE06 these two charges are never the lowest together. In HSE06 these atoms have left their sites in the clean stack, by up to 2.2 Å: in charge +2, O109 and O147. The energies and levels of such a charge include that rearrangement. In HSE06's charge +2 the stack has rebonded well beyond the defect, and an atom over 5 Å away has moved by over 1 Å. Its energy and levels include that rearrangement. In HSE06's charge +2 the atoms that have moved or rebonded reach nearly or right across the cell, so that form may need its own periodic images. A cell of twice the area gave no check of it.", "HSE06": 2.57, "HISS": 2.8, "TASK": 2.65, "r²SCAN": 2.27}, {"member": "3.0 Å into the amorphous HfO₂ from interface 2, monolayer WS₂ over amorphous HfO₂ (at O135, which was bonded to four Hf)", "note": "In r²SCAN charge +2 lies 0.65 eV lower, by its relaxation alone, once the defect has moved to a site nearby, which isn't counted here.", "HSE06": 2.37, "HISS": 2.56, "TASK": 2.49, "r²SCAN": 2.11}], "agreement": {"margin": 0.05, "HISS against HSE06": {"on_each_member's_sign": {"agree": 4, "disagree": 0}, "on_each_pair's_order": {"agree": 5, "disagree": 0, "too_close_to_tell": 1}, "mean_difference": 0.202, "mean_absolute_difference_as_percent_of_the_mean_size": 8.2, "mean_absolute_difference_in_changes_between_members_as_percent_of_their_mean_size": 24.0}, "TASK against HSE06": {"on_each_member's_sign": {"agree": 4, "disagree": 0}, "on_each_pair's_order": {"agree": 5, "disagree": 0, "too_close_to_tell": 1}, "mean_difference": 0.095, "mean_absolute_difference_as_percent_of_the_mean_size": 3.8, "mean_absolute_difference_in_changes_between_members_as_percent_of_their_mean_size": 13.5}, "r²SCAN against HSE06": {"on_each_member's_sign": {"agree": 4, "disagree": 0}, "on_each_pair's_order": {"agree": 5, "disagree": 0, "too_close_to_tell": 1}, "mean_difference": -0.27, "mean_absolute_difference_as_percent_of_the_mean_size": 10.9, "mean_absolute_difference_in_changes_between_members_as_percent_of_their_mean_size": 15.4}}}, {"quantity": "the formation energy of charge +2, in eV, with atoms exchanged with their elements and the Fermi level at the valence edge of monolayer WS₂", "methods_and_checks": ["Plane-wave PAW DFT, with waves that fade out about a cutoff of 510 eV and end at 561, the one k-point (¼, ¼, ¼) and 0.01 eV of Gaussian smearing. The meta-GGA r²SCAN and the screened hybrid HSE06 each relaxed all the atoms, at a fixed lattice. In this stack r²SCAN has rVV10 and HSE06 has D3(BJ), and the others have no dispersion. In the model that corrects for periodic images, the sheet has its bulk crystal's permittivities over one layer's spacing, and a further 0.6 Å of vacuum, with smoothed edges, parts it from the insulator on each side. That width was fitted to the far atoms' potentials in 58 charged states of such stacks with glasses, and in five with h-BN. Each cell is a periodic stack of 200 to 350 atoms or so, and a charge's images are corrected for in a model of layered dielectrics. Each charge has the lowest form that a search found near that site with the charge kept at the defect. Where a level lies outside the stack's gap, one of its charges is only metastable, and may lie several eV over a form that gives its carrier to the bands. A layer's band edges are calculated apart, in the same functional on a k-mesh, and lined up by the potential at its inner atoms. They are the bulk material's, and lack a thin layer's confinement, though a monolayer's are those of the lone sheet. A crystal's have r²SCAN's shift from spin–orbit coupling, which nothing else has, and a glass's lie in the tails of its bands. Against 10 measured levels of dangling bonds at Si and SiC under SiO₂, HSE06 was 0.58 eV off on average (28% of the gap). That failed our check, as it did no better between like cases than predicting no change. On Si its +1/0 levels were on average 0.31 eV too low (28%), and its 0/−1 levels 0.13 eV too high (12%). On SiC those of a C adatom over a second-layer C, which may not be the measured centre, were 2.01 eV too high (62%). Against 46 measured levels of main-group defects in bulk crystals, placed in the middle of such stacks' channels, HSE06 gave a value for 43, and was 0.13 eV off on average (7% of the gap). That missed our marks, but beat predicting no change between like cases. Against 24 measured levels of transition metals placed likewise, HSE06 was 0.18 eV off on average (13% of the gap). That passed our check. Against 9 measured levels in insulators, which are less surely assigned, HSE06 gave a value for 7, and was 0.54 eV off on average (8% of the insulator's calculated gap), mostly too low. That missed our marks, but beat predicting no change between like cases. Against 36 measured valence offsets at insulators, HSE06 was 0.73 eV off on average (36% of their size), mostly too low. That missed our marks, but beat predicting no change between like cases. HSE06's isotropic hyperfine couplings were a median of 22% from 9 measured ones. That missed our marks, but beat predicting no change between like cases. No vacancy was annealed. An ionic glass can close up around an ionised one, so charge +2 may reach lower forms, which would raise its levels. In two bulk cells of amorphous IGZO, anneals gained 0.5 to 0.9 eV, though much of that may have been the glass's own ageing."], "members": [{"member": "6.1 Å into the amorphous HfO₂ from interface 2, monolayer WS₂ over amorphous HfO₂ (at O188, which was bonded to three Hf)", "note": "In r²SCAN charge +2 lies 0.23 eV lower, by its relaxation alone, once the defect has moved to a site nearby, which isn't counted here. A cell of twice the area moves HSE06's energy of charge +2 by -0.23 eV, so the values aren't converged to better than that.", "HSE06": 0.58, "HISS": 0.34, "r²SCAN": 1.31}, {"member": "5.1 Å into the amorphous HfO₂ from interface 2, monolayer WS₂ over amorphous HfO₂ (at O164, which was bonded to three Hf)", "note": "In HSE06's charge +2 every held start rebonded, so that the defect left the site at which it was made, or spread into the glass. A level to a charge that stayed includes that rearrangement, which needn't be undone when the carrier returns. A cell of twice the area moves HSE06's energy of charge +2 by -0.16 eV, so the values aren't converged to better than that.", "HSE06": -0.71, "HISS": -0.98, "r²SCAN": 0.24}, {"member": "4.3 Å into the amorphous HfO₂ from interface 2, monolayer WS₂ over amorphous HfO₂ (at O184, which was bonded to four Hf)", "note": "In HSE06 these atoms have left their sites in the clean stack, by up to 2.2 Å: in charge +2, O109 and O147. The energies and levels of such a charge include that rearrangement. In HSE06's charge +2 the stack has rebonded well beyond the defect, and an atom over 5 Å away has moved by over 1 Å. Its energy and levels include that rearrangement. In HSE06's charge +2 the atoms that have moved or rebonded reach nearly or right across the cell, so that form may need its own periodic images. A cell of twice the area gave no check of it.", "HSE06": -0.1, "HISS": -0.37, "r²SCAN": 0.68}, {"member": "3.0 Å into the amorphous HfO₂ from interface 2, monolayer WS₂ over amorphous HfO₂ (at O135, which was bonded to four Hf)", "note": "In r²SCAN charge +2 lies 0.65 eV lower, by its relaxation alone, once the defect has moved to a site nearby, which isn't counted here.", "HSE06": 1.91, "HISS": 1.78, "r²SCAN": 2.75}, {"member": "2.2 Å into the amorphous HfO₂ from interface 2, monolayer WS₂ over amorphous HfO₂ (at O146, which was bonded to three Hf)", "HSE06": 0.1, "HISS": -0.1, "r²SCAN": 0.94}, {"member": "1.6 Å into the amorphous HfO₂ from interface 2, monolayer WS₂ over amorphous HfO₂ (at O149, which was bonded to three Hf)", "note": "In HSE06's charge +2 every held start rebonded, so that the defect left the site at which it was made, or spread into the glass. A level to a charge that stayed includes that rearrangement, which needn't be undone when the carrier returns. A cell of twice the area moves HSE06's energy of charge +2 by -0.22 eV, so the values aren't converged to better than that.", "HSE06": -0.44, "HISS": -0.7, "r²SCAN": 0.45}], "agreement": {"margin": 0.05, "all methods": {"on_each_member's_sign": {"agree": 2, "disagree": 4}, "on_each_pair's_order": {"agree": 15, "disagree": 0}}, "HISS against HSE06": {"on_each_member's_sign": {"agree": 5, "disagree": 1}, "on_each_pair's_order": {"agree": 15, "disagree": 0}, "mean_difference": -0.228, "mean_absolute_difference_as_percent_of_the_mean_size": 35.7, "mean_absolute_difference_in_changes_between_members_as_percent_of_their_mean_size": 5.7}, "r²SCAN against HSE06": {"on_each_member's_sign": {"agree": 3, "disagree": 3}, "on_each_pair's_order": {"agree": 15, "disagree": 0}, "mean_difference": 0.838, "mean_absolute_difference_as_percent_of_the_mean_size": 131.0, "mean_absolute_difference_in_changes_between_members_as_percent_of_their_mean_size": 8.7}}}, {"quantity": "the formation energy of charge +1, in eV, with atoms exchanged with their elements and the Fermi level at the valence edge of monolayer WS₂", "methods_and_checks": ["Plane-wave PAW DFT, with waves that fade out about a cutoff of 510 eV and end at 561, the one k-point (¼, ¼, ¼) and 0.01 eV of Gaussian smearing. The meta-GGA r²SCAN and the screened hybrid HSE06 each relaxed all the atoms, at a fixed lattice. In this stack r²SCAN has rVV10 and HSE06 has D3(BJ), and the others have no dispersion. In the model that corrects for periodic images, the sheet has its bulk crystal's permittivities over one layer's spacing, and a further 0.6 Å of vacuum, with smoothed edges, parts it from the insulator on each side. That width was fitted to the far atoms' potentials in 58 charged states of such stacks with glasses, and in five with h-BN. Each cell is a periodic stack of 200 to 350 atoms or so, and a charge's images are corrected for in a model of layered dielectrics. Each charge has the lowest form that a search found near that site with the charge kept at the defect. Where a level lies outside the stack's gap, one of its charges is only metastable, and may lie several eV over a form that gives its carrier to the bands. A layer's band edges are calculated apart, in the same functional on a k-mesh, and lined up by the potential at its inner atoms. They are the bulk material's, and lack a thin layer's confinement, though a monolayer's are those of the lone sheet. A crystal's have r²SCAN's shift from spin–orbit coupling, which nothing else has, and a glass's lie in the tails of its bands. Against 10 measured levels of dangling bonds at Si and SiC under SiO₂, HSE06 was 0.58 eV off on average (28% of the gap). That failed our check, as it did no better between like cases than predicting no change. On Si its +1/0 levels were on average 0.31 eV too low (28%), and its 0/−1 levels 0.13 eV too high (12%). On SiC those of a C adatom over a second-layer C, which may not be the measured centre, were 2.01 eV too high (62%). Against 46 measured levels of main-group defects in bulk crystals, placed in the middle of such stacks' channels, HSE06 gave a value for 43, and was 0.13 eV off on average (7% of the gap). That missed our marks, but beat predicting no change between like cases. Against 24 measured levels of transition metals placed likewise, HSE06 was 0.18 eV off on average (13% of the gap). That passed our check. Against 9 measured levels in insulators, which are less surely assigned, HSE06 gave a value for 7, and was 0.54 eV off on average (8% of the insulator's calculated gap), mostly too low. That missed our marks, but beat predicting no change between like cases. Against 36 measured valence offsets at insulators, HSE06 was 0.73 eV off on average (36% of their size), mostly too low. That missed our marks, but beat predicting no change between like cases. HSE06's isotropic hyperfine couplings were a median of 22% from 9 measured ones. That missed our marks, but beat predicting no change between like cases. No vacancy was annealed. An ionic glass can close up around an ionised one, so charge +2 may reach lower forms, which would raise its levels. In two bulk cells of amorphous IGZO, anneals gained 0.5 to 0.9 eV, though much of that may have been the glass's own ageing."], "members": [{"member": "6.1 Å into the amorphous HfO₂ from interface 2, monolayer WS₂ over amorphous HfO₂ (at O188, which was bonded to three Hf)", "note": "In r²SCAN charge +2 lies 0.23 eV lower, by its relaxation alone, once the defect has moved to a site nearby, which isn't counted here. A cell of twice the area moves HSE06's energy of charge +2 by -0.23 eV, so the values aren't converged to better than that.", "HSE06": 3.79, "HISS": 3.71, "r²SCAN": 4.23}, {"member": "5.1 Å into the amorphous HfO₂ from interface 2, monolayer WS₂ over amorphous HfO₂ (at O164, which was bonded to three Hf)", "note": "In HSE06's charge +2 every held start rebonded, so that the defect left the site at which it was made, or spread into the glass. A level to a charge that stayed includes that rearrangement, which needn't be undone when the carrier returns. A cell of twice the area moves HSE06's energy of charge +2 by -0.16 eV, so the values aren't converged to better than that.", "HSE06": 4.49, "HISS": 4.5, "r²SCAN": 4.97}, {"member": "4.3 Å into the amorphous HfO₂ from interface 2, monolayer WS₂ over amorphous HfO₂ (at O184, which was bonded to four Hf)", "note": "In HSE06 these atoms have left their sites in the clean stack, by up to 2.2 Å: in charge +2, O109 and O147. The energies and levels of such a charge include that rearrangement. In HSE06's charge +2 the stack has rebonded well beyond the defect, and an atom over 5 Å away has moved by over 1 Å. Its energy and levels include that rearrangement. In HSE06's charge +2 the atoms that have moved or rebonded reach nearly or right across the cell, so that form may need its own periodic images. A cell of twice the area gave no check of it.", "HSE06": 3.21, "HISS": 3.21, "r²SCAN": 3.7}, {"member": "3.0 Å into the amorphous HfO₂ from interface 2, monolayer WS₂ over amorphous HfO₂ (at O135, which was bonded to four Hf)", "note": "In r²SCAN charge +2 lies 0.65 eV lower, by its relaxation alone, once the defect has moved to a site nearby, which isn't counted here.", "HSE06": 4.14, "HISS": 4.15, "r²SCAN": 4.61}], "agreement": {"margin": 0.05, "all methods": {"on_each_member's_sign": {"agree": 4, "disagree": 0}, "on_each_pair's_order": {"agree": 6, "disagree": 0}}, "HISS against HSE06": {"on_each_member's_sign": {"agree": 4, "disagree": 0}, "on_each_pair's_order": {"agree": 6, "disagree": 0}, "mean_difference": -0.015, "mean_absolute_difference_as_percent_of_the_mean_size": 0.6, "mean_absolute_difference_in_changes_between_members_as_percent_of_their_mean_size": 6.7}, "r²SCAN against HSE06": {"on_each_member's_sign": {"agree": 4, "disagree": 0}, "on_each_pair's_order": {"agree": 6, "disagree": 0}, "mean_difference": 0.47, "mean_absolute_difference_as_percent_of_the_mean_size": 12.0, "mean_absolute_difference_in_changes_between_members_as_percent_of_their_mean_size": 3.8}}}, {"quantity": "the formation energy of charge 0, in eV, with atoms exchanged with their elements", "methods_and_checks": ["Plane-wave PAW DFT, with waves that fade out about a cutoff of 510 eV and end at 561, the one k-point (¼, ¼, ¼) and 0.01 eV of Gaussian smearing. The meta-GGA r²SCAN and the screened hybrid HSE06 each relaxed all the atoms, at a fixed lattice. In this stack r²SCAN has rVV10 and HSE06 has D3(BJ), and the others have no dispersion. In the model that corrects for periodic images, the sheet has its bulk crystal's permittivities over one layer's spacing, and a further 0.6 Å of vacuum, with smoothed edges, parts it from the insulator on each side. That width was fitted to the far atoms' potentials in 58 charged states of such stacks with glasses, and in five with h-BN. Each cell is a periodic stack of 200 to 350 atoms or so, and a charge's images are corrected for in a model of layered dielectrics. Each charge has the lowest form that a search found near that site with the charge kept at the defect. Where a level lies outside the stack's gap, one of its charges is only metastable, and may lie several eV over a form that gives its carrier to the bands. A layer's band edges are calculated apart, in the same functional on a k-mesh, and lined up by the potential at its inner atoms. They are the bulk material's, and lack a thin layer's confinement, though a monolayer's are those of the lone sheet. A crystal's have r²SCAN's shift from spin–orbit coupling, which nothing else has, and a glass's lie in the tails of its bands. Against 10 measured levels of dangling bonds at Si and SiC under SiO₂, HSE06 was 0.58 eV off on average (28% of the gap). That failed our check, as it did no better between like cases than predicting no change. On Si its +1/0 levels were on average 0.31 eV too low (28%), and its 0/−1 levels 0.13 eV too high (12%). On SiC those of a C adatom over a second-layer C, which may not be the measured centre, were 2.01 eV too high (62%). Against 46 measured levels of main-group defects in bulk crystals, placed in the middle of such stacks' channels, HSE06 gave a value for 43, and was 0.13 eV off on average (7% of the gap). That missed our marks, but beat predicting no change between like cases. Against 24 measured levels of transition metals placed likewise, HSE06 was 0.18 eV off on average (13% of the gap). That passed our check. Against 9 measured levels in insulators, which are less surely assigned, HSE06 gave a value for 7, and was 0.54 eV off on average (8% of the insulator's calculated gap), mostly too low. That missed our marks, but beat predicting no change between like cases. Against 36 measured valence offsets at insulators, HSE06 was 0.73 eV off on average (36% of their size), mostly too low. That missed our marks, but beat predicting no change between like cases. HSE06's isotropic hyperfine couplings were a median of 22% from 9 measured ones. That missed our marks, but beat predicting no change between like cases. No vacancy was annealed. An ionic glass can close up around an ionised one, so charge +2 may reach lower forms, which would raise its levels. In two bulk cells of amorphous IGZO, anneals gained 0.5 to 0.9 eV, though much of that may have been the glass's own ageing."], "members": [{"member": "6.1 Å into the amorphous HfO₂ from interface 2, monolayer WS₂ over amorphous HfO₂ (at O188, which was bonded to three Hf)", "note": "In r²SCAN charge +2 lies 0.23 eV lower, by its relaxation alone, once the defect has moved to a site nearby, which isn't counted here. A cell of twice the area moves HSE06's energy of charge +2 by -0.23 eV, so the values aren't converged to better than that.", "HSE06": 6.42, "HISS": 6.58, "r²SCAN": 6.61}, {"member": "5.1 Å into the amorphous HfO₂ from interface 2, monolayer WS₂ over amorphous HfO₂ (at O164, which was bonded to three Hf)", "note": "In HSE06's charge +2 every held start rebonded, so that the defect left the site at which it was made, or spread into the glass. A level to a charge that stayed includes that rearrangement, which needn't be undone when the carrier returns. A cell of twice the area moves HSE06's energy of charge +2 by -0.16 eV, so the values aren't converged to better than that.", "HSE06": 6.84, "HISS": 7.02, "r²SCAN": 7.05}, {"member": "4.3 Å into the amorphous HfO₂ from interface 2, monolayer WS₂ over amorphous HfO₂ (at O184, which was bonded to four Hf)", "note": "In HSE06 these atoms have left their sites in the clean stack, by up to 2.2 Å: in charge +2, O109 and O147. The energies and levels of such a charge include that rearrangement. In HSE06's charge +2 the stack has rebonded well beyond the defect, and an atom over 5 Å away has moved by over 1 Å. Its energy and levels include that rearrangement. In HSE06's charge +2 the atoms that have moved or rebonded reach nearly or right across the cell, so that form may need its own periodic images. A cell of twice the area gave no check of it.", "HSE06": 5.78, "HISS": 6.01, "r²SCAN": 5.97}, {"member": "3.0 Å into the amorphous HfO₂ from interface 2, monolayer WS₂ over amorphous HfO₂ (at O135, which was bonded to four Hf)", "note": "In r²SCAN charge +2 lies 0.65 eV lower, by its relaxation alone, once the defect has moved to a site nearby, which isn't counted here.", "HSE06": 6.51, "HISS": 6.71, "r²SCAN": 6.72}, {"member": "1.6 Å into the amorphous HfO₂ from interface 2, monolayer WS₂ over amorphous HfO₂ (at O149, which was bonded to three Hf)", "note": "In HSE06's charge +2 every held start rebonded, so that the defect left the site at which it was made, or spread into the glass. A level to a charge that stayed includes that rearrangement, which needn't be undone when the carrier returns. A cell of twice the area moves HSE06's energy of charge +2 by -0.22 eV, so the values aren't converged to better than that.", "HSE06": 6.01, "HISS": 6.07}], "agreement": {"margin": 0.05, "all methods": {"on_each_member's_sign": {"agree": 5, "disagree": 0}, "on_each_pair's_order": {"agree": 10, "disagree": 0}}, "HISS against HSE06": {"on_each_member's_sign": {"agree": 5, "disagree": 0}, "on_each_pair's_order": {"agree": 10, "disagree": 0}, "mean_difference": 0.166, "mean_absolute_difference_as_percent_of_the_mean_size": 2.6, "mean_absolute_difference_in_changes_between_members_as_percent_of_their_mean_size": 14.5}, "r²SCAN against HSE06": {"on_each_member's_sign": {"agree": 4, "disagree": 0}, "on_each_pair's_order": {"agree": 6, "disagree": 0}, "mean_difference": 0.2, "mean_absolute_difference_as_percent_of_the_mean_size": 3.1, "mean_absolute_difference_in_changes_between_members_as_percent_of_their_mean_size": 2.4}}}]}